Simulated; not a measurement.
{"step": "AlFI* → AlI* + F*", "face": "NiAl(100)", "about": "Part of a network of reactions for the thermal atomic layer deposition of NiAl on itself. The slab was cut from the crystal at rev-vdW-DF2's lattice (a = 2.881 Å), and is 8.6 Å thick, with its lowest 57% of atoms held and Al outermost. In rev-vdW-DF2 its surface energy is 26% above that of the lowest face that was tried, (110), at chemical potentials midway between those of the film's equilibria with its two neighbouring solids. In rev-vdW-DF2's tests of this slab with Cl, CO and an adatom, a finer k-mesh than the energies' moved an energy of adsorption by up to 0.02 eV (1.4%), a wider cell (where the site was the same) by 0.007 eV (0.4%), and more held layers by 0.03 eV (1.9%), where the percentages are of those energies' mean size.", "method": "Plane-wave PAW DFT in our DFT code. rev-vdW-DF2 made the structures and vibrations, from starts that learned potentials proposed, and r²SCAN+rVV10, optB88-vdW and RPBE are single points on those structures. optB88-vdW is close kin to rev-vdW-DF2, so their agreement shows little, and RPBE has no dispersion, so it binds large fragments too weakly. A star marks what is adsorbed. Each fragment is alone in its cell on a clean face, where a film that grows is crowded and rough. Energies are electronic, with no zero-point energy unless they say so. The slab is Al48Ni36, with its lowest 48 atoms held, in a cell of 1.00 nm² by 27.5 Å, with a dipole correction. Its k-mesh is 2×2 shifted for structures and 3×3 shifted for energies, which are extrapolated from a Gaussian smearing of 0.2 eV. Each energy had a search for lower electronic states. rev-vdW-DF2's also tested for a magnet, and the other methods have spin only where it found one. Wavenumbers are with the slab held still, so by the reduced mass the stretch of a bond to one of its atoms is too low, by up to about half where that atom is much the lighter. Reactants and products are each at their lowest found, and apart, from runs that aren't among those timed here. Atoms count as bonded within 1.22 times the sum of their covalent radii plus 0.1 Å, and hollows of different stacking aren't told apart.", "search": "The learned potential PET-MAD began 18 scans and 40 guesses with the bonds half made, and refined the lowest, which it also tried at 24 other places. Another learned potential climbed from 32 copies of the lowest tops. DFT tried 4 of the lowest paths, and a lower one may exist. Moves between sites and conformers are taken to be faster than the step. One calculator jumped between all these structures, which is the likely cause of any warning on its trajectory's energy.", "known_errors": ["Against 15 barriers of small molecules on Ru, Rh, Ir and NiAl, derived from measurements (three are those of functionals that match molecular beams, one of them RPBE), the mean absolute error was 0.41 eV (46% of the mean size) in rev-vdW-DF2, 0.50 (55%) in r²SCAN+rVV10, 0.35 (39%) in optB88-vdW and 0.16 (18%) in RPBE. On average rev-vdW-DF2 put the 7 from the gas 0.56 eV (77%) too low, the 5 splittings on the surface 0.29 eV (31%) too low and the 3 recombinations 0.28 eV (22%) too high. In rev-vdW-DF2, 29 differences between them of over 0.2 eV (0.87 on average) were 58% off, and 86% had the right sign. So rev-vdW-DF2 missed our pass mark (0.2 eV and 25%, with differences under 50% off and 85% right in sign). RPBE met it. Trends between faces are barely tested. No measured case had a halogen, a precursor or a large ligand, or was on Mo or a silicide.", "In all 26 whole reactions that were checked against tabulated enthalpies (of metal halides, carbonyls and RuO₄), all four methods put the way from the gaseous precursor to the film too far uphill, by a mean 1.6 to 1.9 eV a molecule (47% to 57% of the mean size). Their spread doesn't show this error, and how it's shared among the steps is unknown.", "A random 162 steps were searched again on PET-MAD alone, about three times as hard and from another seed. In rev-vdW-DF2 its top was over 0.1 eV lower (about 14% of a typical barrier) in 24, and that much higher in 11. Only 10 of the lower ones were converged saddles that lead to the products, and those were at most 0.5 eV lower.", "As a test of the program alone, VASP made r²SCAN+rVV10 single points on the same structures for 1099 steps of smaller fragments without spin. Its barriers differed from our DFT code's by a mean 0.004 eV (0.6% of their mean size), and by at most 0.03."], "outcome": "The top is a saddle that was converged on DFT's forces, with a negative curvature along its mode. DFT relaxations from its two sides gave the structures before and after it. Those could stop at 0.05 eV/Å, so either may be a shelf and no true minimum.", "top_above_the_reactants_eV": {"rev-vdW-DF2": 0.29, "r²SCAN+rVV10": 0.33, "optB88-vdW": 0.27, "RPBE": 0.45, "range": "0.18 eV, 54% of their mean size (0.06 eV without RPBE)"}, "reaction_energy_eV": {"rev-vdW-DF2": -0.42, "r²SCAN+rVV10": -0.54, "optB88-vdW": -0.46, "RPBE": -0.66, "range": "0.24 eV, 46% of their mean size (0.12 eV without RPBE)", "signs": "agree"}, "rates": {"about": "By transition-state theory, at kT/h over the highest in free energy of the top and the two sides, with no tunnelling, diffusion or count of equivalent paths. Where two fragments meet, a constant is per site, and is to be multiplied by both coverages. The adsorbate's atoms vibrate harmonically on a rigid slab, with imaginary modes and those under 50 cm⁻¹ raised to that, which understates the entropy of what is loosely bound.", "°C": [200, 300, 400], "forward": {"rev-vdW-DF2_zero_point_change_to_the_top_eV": -0.02, "rev-vdW-DF2_prefactor_over_the_top_at_300_°C_per_s": "2.0e+12", "log10_rate_constant_per_s": {"rev-vdW-DF2": [9.4, 10.0, 10.3], "r²SCAN+rVV10": [9.0, 9.6, 10.0], "optB88-vdW": [9.6, 10.1, 10.5], "RPBE": [7.8, 8.6, 9.1], "range": [1.8, 1.5, 1.4], "range_without_RPBE": [0.6, 0.5, 0.5]}}, "backward": {"rev-vdW-DF2_zero_point_change_to_the_top_eV": -0.02, "rev-vdW-DF2_prefactor_over_the_top_at_300_°C_per_s": "3.5e+12", "log10_rate_constant_per_s": {"rev-vdW-DF2": [5.2, 6.5, 7.4], "r²SCAN+rVV10": [3.5, 5.1, 6.2], "optB88-vdW": [4.9, 6.3, 7.2], "RPBE": [0.9, 3.0, 4.4], "range": [4.3, 3.5, 3.0], "range_without_RPBE": [1.7, 1.4, 1.2]}}}, "in_rev-vdW-DF2": {"apart": {"AlFI*": "Al to 2 Al; I to 1 Al", "AlI*": "Al to 4 Al", "F*": "F to 1 Al"}, "along_the_path": {"before": {"eV_against_the_top_on_the_structures_mesh": -0.22, "parting_Al1–F2_Å": 1.94, "bonded": "Al to 4 Al; F to 1 Al; I to 1 Al"}, "top": {"eV_against_the_top_on_the_structures_mesh": 0.0, "parting_Al1–F2_Å": 3.53, "bonded": "Al to 2 Al; F to 1 Al; I to 1 Al"}, "after": {"eV_against_the_top_on_the_structures_mesh": -0.14, "parting_Al1–F2_Å": 3.7, "bonded": "Al to 4 Al; F to 2 Al; I to 1 Al"}}, "at_the_top": {"bonds_to_the_slab_Å": {"Al1–Al(s)": [2.52, 2.59], "F2–Al(s)": [1.75], "I3–Al(s)": [2.73]}, "own_bonds_Å": {"Al1–I3": 2.83}, "bader_charge_e": "not given, as its basins were doubtful", "work_function_eV": {"clean": 4.22, "with_it": 4.34}, "largest_move_of_a_slab_atom_Å": 0.19, "wavenumbers_cm-1": "81i 38 44 76 124 140 219 248 484", "structure_Å": "Al1 0.00 0.00 1.97; F2 0.71 -3.44 1.57; I3 2.66 -0.55 2.78; Al(s) -1.36 -1.10 0.06; Al(s) 0.38 1.56 0.02; Al(s) 1.09 -2.65 0.06; Al(s) 2.72 -0.20 0.07"}}, "run_times": ["a search for a fragment's poses with the learned potential PET-MAD (87 atoms): 768 s on 16 vCPUs (Intel Xeon).", "a search for a step's saddles with the learned potential PET-MAD (87 atoms): 1,021 s on 16 vCPUs (AMD EPYC).", "rev-vdW-DF2 search for a saddle and its ends in our DFT code, with the learned potential PET-MAD choosing the steps, 2 runs (87 atoms): 345 to 3,403 s each on 16 vCPUs (AMD EPYC, Intel Xeon).", "rev-vdW-DF2 relaxation of a slab in our DFT code (84 atoms): 53 s on 16 vCPUs (Intel Xeon).", "rev-vdW-DF2 single point on a slab in our DFT code, with a search for lower electronic states, 3 runs (84 to 87 atoms): 37 to 260 s each on 16 vCPUs (AMD EPYC, Intel Xeon).", "r²SCAN+rVV10 single point on a slab in our DFT code, with a search for lower electronic states, 2 runs (84 to 87 atoms): 130 to 171 s each on 16 vCPUs (AMD EPYC, Intel Xeon).", "optB88-vdW single point on a slab in our DFT code, with a search for lower electronic states, 2 runs (84 to 87 atoms): 73 to 84 s each on 16 vCPUs (AMD EPYC, Intel Xeon).", "RPBE single point on a slab in our DFT code, with a search for lower electronic states, 2 runs (84 to 87 atoms): 44 to 53 s each on 16 vCPUs (Intel Xeon).", "searches for saddles and their ends with a learned potential, and not DFT (87 atoms): 14 s on one shared H100.", "rev-vdW-DF2 force constants of an adsorbate by finite differences in our DFT code (87 atoms): 465 s on 16 vCPUs (Intel Xeon)."]}